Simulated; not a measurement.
{"formula": "Ba3MgNb2O9", "space_group": "P-3m1", "property": "lattice thermal conductivity", "of": {"temperature_K": 600}, "method": {"name": "the phonons' Boltzmann equation with three-phonon, four-phonon and isotope scattering, and wave-like tunnelling between branches, on forces from r²SCAN", "program": "The DFT code, phono3py 4.13 and FourPhonon 1.3, with our own scripts for the force constants", "known_error": "In our test of r²SCAN near 300 K on 7 crystals with such strongly damped phonons, it was typically a factor of 1.4 from the measured value, and mostly too low."}, "notes": ["The conductivity is a mean over directions, for the perfect lattice as it is at 0 K, whether or not that survives to this temperature.", "The force constants were fitted to the forces in 84 randomly displaced supercells, with Born charges found by perturbation theory with r²SCAN.", "The strongest bonds set the cubic forces' share, which says little of a loosely held atom.", "The carriers' medians are weighted by the heat that each mode carries, and that of the free path needn't be the product of the other two. These medians follow whichever modes still carry the heat, so more scattering can raise them.", "Branches are counted from the lowest at each wavevector.", "The phonons' mesh has 567 wavevectors, and a listed mode's share of the heat is that of all its equivalent wavevectors together. The modes nearest Γ also stand for the longer waves that the mesh misses, so their shares, and those of the lowest frequencies, depend on the mesh.", "Tunnelling between branches is in the conductivity, and is left out of the shares of the heat and of the medians.", "The grains' walls are taken to scatter every phonon. The values by axis within one grain have the bulk crystal's tunnelling.", "An element's sites are numbered in the order in which the structure lists them.", "Wavevectors q are in the reciprocal axes of the conventional cell.", "The remaining notes are on the crystal's structure and ground state.", "In a wide-gap oxide of Ti, V, Nb, Ta, Mo or W, the gap in r²SCAN is typically 0 to 15% below the measured edge of absorption, by our tests."], "caution": "Some of these results are doubtful; see the notes after them.", "values": {"conductivity_W_per_m_K": 2.8, "conductivity_by_axis_W_per_m_K": {"a": 2.9, "b": 2.9, "c": 2.6}, "isotopically_pure_conductivity_W_per_m_K": 2.8, "conductivity_in_100_nm_grains_W_per_m_K": 2.4, "conductivity_by_axis_within_one_100_nm_grain_W_per_m_K": {"a": 2.5, "b": 2.5, "c": 2.2}, "frequency_below_which_heat_is_carried_in_100_nm_grains_cm-1": {"50%": 82, "90%": 332}, "percent_of_heat_by_the_lowest_three_branches_in_100_nm_grains": 56, "lattice_thermal_diffusivity_mm2_per_s": 0.99, "isochoric_heat_capacity_MJ_per_m3_K": 2.84, "heat_carriers": {"median_free_path_nm": 14, "median_speed_km_per_s": 3.0, "median_lifetime_ps": 4.0, "percent_of_heat_capacity_that_carries_half_the_heat": 0.67}, "frequency_below_which_heat_is_carried_cm-1": {"50%": 62, "90%": 304}, "percent_of_heat_by_frequency_cm-1": {"0 to 50": 37, "50 to 100": 29, "100 to 150": 5, "150 to 200": 10, "200 to 250": 5, "250 to 300": 3, "300 to 350": 4, "350 to 400": 3, "over 400": 3}, "percent_of_heat_by_branch": {"1": 17, "2": 23, "3": 24, "4": 1, "5": 1, "6": 1, "7 to 45": 33}, "modes_that_carry_the_most_heat": [{"branch": 3, "at": "q = (1/9, 0, 0)", "equivalent_wavevectors": 6, "frequency_cm-1": 47, "speed_km_per_s": 6.1, "lifetime_ps": 12, "percent_of_heat": 8.7}, {"branch": 3, "at": "q = (0, 0, 1/7)", "equivalent_wavevectors": 2, "frequency_cm-1": 44, "speed_km_per_s": 6.3, "lifetime_ps": 18, "percent_of_heat": 4.4}, {"branch": 2, "at": "q = (1/9, 0, 0)", "equivalent_wavevectors": 6, "frequency_cm-1": 28, "speed_km_per_s": 3.6, "lifetime_ps": 18, "percent_of_heat": 4.2}, {"branch": 3, "at": "q = (1/9, 0, 1/7)", "equivalent_wavevectors": 6, "frequency_cm-1": 62, "speed_km_per_s": 5.6, "lifetime_ps": 7.3, "percent_of_heat": 3.6}, {"branch": 2, "at": "q = (0, 1/9, 1/7)", "equivalent_wavevectors": 6, "frequency_cm-1": 39, "speed_km_per_s": 3.5, "lifetime_ps": 17, "percent_of_heat": 3.2}, {"branch": 1, "at": "q = (0, 1/9, 1/7)", "equivalent_wavevectors": 6, "frequency_cm-1": 38, "speed_km_per_s": 3.5, "lifetime_ps": 16, "percent_of_heat": 3.1}, {"branch": 2, "at": "q = (1/9, 0, 1/7)", "equivalent_wavevectors": 6, "frequency_cm-1": 38, "speed_km_per_s": 3.6, "lifetime_ps": 15, "percent_of_heat": 3.0}, {"branch": 1, "at": "q = (1/9, 0, 0)", "equivalent_wavevectors": 6, "frequency_cm-1": 26, "speed_km_per_s": 3.4, "lifetime_ps": 12, "percent_of_heat": 2.5}], "heat_capacity_weighted_anharmonic_linewidth_percent_of_frequency": 4.8, "cubic_forces_at_classical_thermal_displacements_percent_of_harmonic": 19, "four_phonon_percent_of_heat_carrying_phonons_scattering": 11, "tunnelling_percent_of_conductivity": 25}, "structure": {"cell": {"a": 5.785, "c": 7.1}, "sites": [["Ba", "1a", 0, 0, 0], ["Ba", "2d", "1/3", "2/3", 0.3331], ["Mg", "1b", 0, 0, 0.5], ["Nb", "2d", "1/3", "2/3", 0.8212], ["O", "3e", 0.5, 0, 0], ["O", "6i", 0.1718, 0.8282, 0.6745]], "relaxed_in": "r²SCAN", "starting_structure": "a measured one from the Crystallography Open Database"}, "ground_state": {"method": "r²SCAN", "program": "dft", "energy_above_hull_meV_per_atom": 0, "magnetic_order": "none"}, "notes_on_the_results": {"notes": ["The conductivity would be 10% higher without four-phonon scattering, and unchanged in the relaxation-time approximation.", "Our own correction for the longest sound waves, which phono3py's mesh samples poorly, gives 11% of the conductivity.", "Tunnelling isn't calculated again for the mean values without four-phonon scattering, with one isotope of each element and in grains, but is held at 0.71 W/(m K).", "By the fitted force constants, the lowest optical mode at Γ is 100 cm⁻¹, moving the atoms mostly along c, with 95% of its kinetic energy on Ba (70% on Ba1 and 25% on Ba2); and the lowest mode of the waves that double the cell, at A, is 64 cm⁻¹, moving the atoms mostly perpendicular to c, with 66% of its kinetic energy on Ba (37% on Ba1 and 29% on Ba2), 24% on Nb and 10% on O.", "At 600 K its phonons are strongly damped. Heat then also shifts their frequencies, which is left out, and can change the value by a third or more.", "A separate calculation of its harmonic spectrum, by frozen waves, found no imaginary mode at its own wavevectors."]}, "run_times": {"this_property": ["Drawing of randomly displaced supercells: 2 s on 4 vCPUs (AMD EPYC).", "r²SCAN single point, 72 runs: from 8 s (60 atoms, 6 k-points) to 23 s (75 atoms, 9 k-points) on 16 vCPUs (AMD EPYC), summing to 15 min.", "r²SCAN single point, 16 runs (45 atoms): from 16 s to 24 s (both of those: 2×2×2 k-mesh) on 4 vCPUs (AMD EPYC), summing to 5.5 min.", "r²SCAN DFPT permittivity and Born charges with their ground state (15 atoms, 4×4×4 k-mesh, further k-points of its own for the field's response): 16 s on 16 vCPUs (AMD EPYC).", "phono3py and FourPhonon, phonon Boltzmann transport with three-phonon scattering and randomly sampled four-phonon processes, after a fit of force constants to given forces (15 atoms, 567 three-phonon q-points): 4.2 min on 16 vCPUs (AMD EPYC).", "Together these used 5.6 vCPU-hours."]}}